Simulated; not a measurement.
{"formula": "MgCd3Te4", "space_group": "P-43m", "property": "point defect", "of": {"defect": "Al on Mg's site"}, "method": {"name": "HSE06 supercell at one k-point, with the atoms held where r²SCAN+rVV10 left them after a search in PBEsol, and corrected for its size", "program": "VASP 6.6.1, with our DFT code for the band gap and the permittivities, and pydefect 0.10.1 for the correction", "known_error": "Twenty donors' levels were 0.13 eV from measured ones on average, but the eight deeper than 0.1 eV were 0.3 off and the worst 1.2."}, "notes": ["Charges from +1 to −1 were calculated, in a supercell of 48 atoms whose images lie 11.3 Å apart. There, at one mean-value k-point, away from Γ, VASP relaxed nine defect structures with PBEsol, and then, with r²SCAN+rVV10, the best at each charge that the defect held. A relaxation stops, often at its first step in the second functional, once it is predicted to gain under 4 meV more in the first or 8 meV in the second, and that gain is counted. One that runs out of steps may have up to 50 meV left. The size correction (after Kumagai and Oba) uses a static permittivity of 9.5.", "A DX centre isn't ruled out, since the search has missed that deep state of charge −1 in other such donors. Only the nearest neighbours are listed, so longer bonds may be left out.", "A shallow level's depth isn't the hybrid's own, since the model takes its mass and permittivity from the study in r²SCAN.", "The remaining notes are on the crystal's structure and ground state.", "The gap in r²SCAN+rVV10 is typically 20 to 30% too narrow, by our tests.", "With spin–orbit coupling a gap in r²SCAN+rVV10 is usually too narrow, so it needn't be nearer the real one than the gap without."], "values": {"host_band_gap_eV": 2.0, "stable_charges": [1, 0], "transition_levels": [{"charges": "+1/0", "above_valence_band_eV": 1.98, "below_conduction_band_eV": 0.02, "kind": "shallow donor"}]}, "structure": {"cell": {"a": 6.496}, "sites": [["Mg", "1a", 0, 0, 0], ["Cd", "3c", 0, 0.5, 0.5], ["Te", "4e", 0.2472, 0.2472, 0.2472]], "relaxed_in": "r²SCAN+rVV10", "starting_structure": "an ordered model of a disordered alloy, made by putting other elements into a structure from the Materials Project or the Crystallography Open Database and relaxing it with the learned potential PET-OMat"}, "ground_state": {"method": "r²SCAN+rVV10", "program": "our DFT code", "energy_above_hull_meV_per_atom": 2, "magnetic_order": "none"}, "repeats": [{"of": "the study of a defect in HSE06", "report": ["Our DFT code repeated one HSE06 run for each charge that counts, on the structure that was picked from VASP's runs, with its own PAW files. Counting from the valence-band top, it has (+1/0) shallow, about 0.021 eV from the conduction-band bottom by a hydrogen-like model (shallow, about 0.021 eV from the conduction-band bottom by a hydrogen-like model). VASP's values are in brackets. Any hydrogen-like estimate comes from our DFT code's own mass. The gap, the step from the supercell's k-point to the true valence-band top and the permittivity weren't repeated. Our DFT code's orbitals weren't examined, so VASP's runs decide which states count. A shallow level is a hydrogen-like estimate, and the search for a deeper state wasn't repeated.", "VASP finds no acceptor level, and the states that our DFT code repeated give none."], "run_times": {"this_calculation": ["Our DFT code, HSE06 single point, 3 runs (48 atoms, 1 k-point): from 90 s (charged cell) to 2.4 min (spin-polarised) on 16 vCPUs, summing to 5.5 min.", "pydefect, finite-size charge corrections: 3 s on 4 vCPUs (AMD EPYC).", "Our DFT code, r²SCAN+rVV10 single point with band energies (8 atoms, 5×5×5 k-mesh, bands at 26 k-points): 10 s on 4 vCPUs (AMD EPYC).", "Together these used 89 vCPU-minutes."]}}], "notes_on_the_results": {"notes": ["VASP then ran HSE06 on two of the defect's structures and on the perfect cell, with the atoms held. Those are the states that were stable in r²SCAN or might become so, and the hybrid hasn't tested any other charge. The valence-band top is the perfect cell's highest level, moved by r²SCAN's step from its k-point to the true top, and the gap of 2.0 eV is HSE06's by our DFT code. These values leave out spin–orbit coupling, which narrows the ground state's gap by 0.26 eV.", "As the Fermi level rises through the gap, the defect's charge goes from +1 to 0. (+1/0) is shallow: no deeper state of its electron was found, and a hydrogen-like model with a calculated band mass of 0.14 free-electron masses binds it by roughly 0.021 eV. No negative state was found to be stable in the gap.", "Counting from the valence-band top, the study from r²SCAN+rVV10's energies, in the same gap, has (+1/0) shallow, about 0.021 eV from the conduction-band bottom by a hydrogen-like model.", "At a charge of +1, it has 4 Te at 2.65 Å, where Mg had 4 Te at 2.78 Å."]}, "run_times": {"this_property": ["Our DFT code, r²SCAN single point, 2 runs (8 atoms): 6 s (32 k-points) and 10 s (128 k-points) on 4 vCPUs (AMD EPYC).", "Our DFT code, r²SCAN single point with band energies, 3 runs (8 atoms): from 8 s (32 k-points, bands at 8 k-points) to 9 s (32 k-points, bands at 19 k-points) on 4 vCPUs (AMD EPYC), summing to 25 s.", "Our DFT code, HSE06 single point with band energies (8 atoms, 32 k-points, bands at 1 k-point): 18 s on 16 vCPUs (AMD EPYC).", "Our DFT code, r²SCAN DFPT Γ-point phonons, permittivity and Born charges with their ground state (8 atoms, 54 k-points, 54-point k-mesh for the density and further k-points of its own for the field's response): 40 s on 16 vCPUs (AMD EPYC).", "pydefect, finite-size charge corrections, 12 runs: 2 s each on 4 vCPUs, summing to 24 s.", "Its runs, timed or not, include those on the perfect crystal, and the semilocal search for the defect's structures."]}}